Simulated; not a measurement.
{"formula": "GdNiSb2", "space_group": "P4/nmm", "property": "plasma frequency and Fermi velocity", "method": {"name": "r²SCAN", "program": "The DFT code and BoltzTraP2 26.3.1", "known_error": "In our tests on 28 metals, its plasma frequencies missed the measured ones by 13% in the median and were mostly too high, most of all in the magnets Fe and FeSn, at 1.7 and 2.6 times the measured."}, "notes": ["BoltzTraP2 interpolated the bands from 720 irreducible k-points. The sums over the Fermi surface are at 300 K, without spin–orbit coupling. The plasma frequency is Drude's, unscreened. All electrons are taken to have one mean free path λ, which isn't calculated. Correlations that make electrons heavier are left out.", "These are the figures of the magnetic order that is given, and can change much with that order.", "The remaining notes are on the crystal's structure and ground state.", "r²SCAN can choose the wrong magnetic order in a metal."], "structure": {"origin_choice": 2, "cell": {"a": 4.348, "c": 9.557}, "sites": [["Gd", "2c", 0.25, 0.25, 0.2396], ["Ni", "2a", 0.75, 0.25, 0], ["Sb", "2b", 0.75, 0.25, 0.5], ["Sb", "2c", 0.25, 0.25, 0.8646]], "relaxed_in": "r²SCAN", "starting_structure": "a calculated one from the Open Quantum Materials Database"}, "values": {"plasma_frequency_eV": 3.56, "rms_fermi_velocity_1e5_m_per_s": 4.54, "resistivity_times_mean_free_path_1e-16_ohm_m2": 19.8, "lowest_plasma_frequency_eV": 2.02, "highest_plasma_frequency_eV": 4.12, "resistivity_times_mean_free_path_along_best_axis_1e-16_ohm_m2": 15.2, "resistivity_times_mean_free_path_along_worst_axis_1e-16_ohm_m2": 51.0}, "ground_state": {"method": "r²SCAN", "program": "dft", "energy_above_hull_meV_per_atom": 54, "magnetic_order": "antiferromagnetic"}, "notes_on_the_results": {"notes": ["The plasma frequency is 4.12 eV in the ab plane and 2.02 along c, with a root mean square of 3.56. On their own k-mesh, these sums have 0.53 states per eV and atom at the Fermi level.", "The resistivity times λ is 15.2 × 10⁻¹⁶ Ω m² in the ab plane and 51.0 along c, with a harmonic mean of 19.8."]}, "run_times": {"this_property": ["r²SCAN single point with band energies, 7 runs (8 atoms, 486 k-points, spin-polarised): from 24 s (bands at 50 k-points) to 78 s (bands at 720 k-points) on 16 vCPUs (AMD EPYC), summing to 5.6 min.", "BoltzTraP2, band interpolation and Boltzmann transport, 4 runs (8 atoms): from 6 s (10 bands, 50 irreducible k-points) to 8 s (12 bands, 720 irreducible k-points) on 4 vCPUs (Intel Xeon), summing to 28 s.", "Together these used 91 vCPU-minutes."]}}